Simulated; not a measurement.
{"kind": "a ferroelectric domain wall's energy and its barrier to moving", "material": "CuI", "phase": "wurtzite (P6₃mc), whose non-polar parent has flat hexagonal layers. That phase is assumed, and needn't be the stable one, nor switch in practice", "condition": "on its own relaxed lattice", "wall": "180° wall on (10-10), the zigzag inversion boundary IDB*", "method": "Plane-wave PAW DFT at 0 K, with no applied field and no zero-point energy, in our DFT code, whose builds are named with the runs below. The main method is r²SCAN+rVV10, on whose forces the structures were relaxed. The periodic cell has 36 sites and two walls, and is 33 Å long. Its first two vectors are the single domain's, and its third was free. The two domains were joined at a plane and relaxed, from 3 starts. The learned potential PET-MAD then relaxed 15 shaken or shifted copies of one wall, and DFT tried 2 of the other forms that it found. In these soft halides the lower structures that such a search finds are mostly no single flat wall, as further rows reverse or cations leave their columns, though some are another form of one. So the wall was kept as the plain join relaxed, in every method. The step is a climbing elastic band of 9 images, on which one wall moves by 3.65 Å to its next like place, everywhere at once. PET-MAD relaxed 4 starting paths, and DFT 1 of them, with steps that the potential proposed. All that was done again in r²SCAN and PBEsol, each from its own relaxed crystal. The values in LDA and HSE06 are single points on the main method's structures, stretched to each one's own lattice, which tend to agree better than separate relaxations would. Our DFT code's energies are on a 3×4×1 k-mesh through Γ, where the relaxations had it shifted, at a cutoff of 450 eV (360 in HSE06). Its search for lower electronic states was on for each of those points, which were closed shells, without spin. A real wall moves far more easily, by small nuclei and with the help of heat.", "numerical_checks": "In a few early wurtzites and PbTiO₃, VASP's wall energies and barriers on the same structures lay within 3% of these. In 19 walls a search three times as wide changed no energy by over 0.1%, and lowered no barrier by over 3.4 mJ/m² (7%). In short cells of 17 wurtzites and PbTiO₃ the RPA's wall energies lay 3 to 14% over r²SCAN's, and its barriers within 9%. In AgI, CuI and CuBr its energies were 25 to 290% higher, and its barriers up to 41%. In nine fluorites its energies lay within 3%, but for the Pbca wall's, which were about 10 mJ/m² (35 to 71%) lower, and its barriers were up to 54% higher. In longer cells GaN's values moved by under 1%, and the energy and barrier of PbTiO₃'s 90° wall by 1.5 and 11%.", "series": ["Domain walls in CuI, on its own relaxed lattice, changing the wall", "The 180° wall on (10-10), the zigzag inversion boundary IDB*, in bulk CuI that is strained across its polar axis, changing the biaxial strain", "The 180° wall on (10-10), the zigzag inversion boundary IDB*, in crystals of the wurtzite family on their own lattices, changing the crystal"], "lab_check": "No measured barrier or binding energy was found, nor any directly measured wall energy, so those are unchecked. The main method met five of six marks on walls' structure and gap, which were set beforehand. At GaN's (10-10) wall one domain's Ga layers lie 7.5 pm along c from the other's N layers, against a measured 8 ± 1 (7% less), and the wall expands by 4.7 pm, against 0 ± 4, which is the miss (1.7% of the planes' spacing; Labat et al., doi:10.1021/acsnano.5b03857). That plane is lower than (11-20), as is seen. The gap there is unchanged within 0.4%, where luminescence suggests a fall of 0.55% (arXiv:1607.04036). That met its mark only barely, so small changes of a gap shouldn't be trusted. In GaN with 31% Sc, the steps between facing columns are 2% larger for the metals, and 15% smaller for N, than those imaged in a film that its authors modelled at that share (arXiv:2312.08645).", "doubts": ["Some of these results are doubtful; see the notes after them."], "wall_energy_mJ_per_m2": {"r²SCAN+rVV10": 29.8, "r²SCAN": 36.1, "PBEsol": 34.2, "LDA": 39.1, "HSE06": 72.4}, "lower_structures_that_aren't_counted": "The search, or a dip in a band, lowered the cell by 45 mJ/m² in r²SCAN+rVV10, 20 mJ/m² in r²SCAN and 47 mJ/m² in PBEsol, so the plain join is only metastable there.", "barrier_to_one_step_mJ_per_m2": {"r²SCAN+rVV10": 115.8, "r²SCAN": 104.9, "PBEsol": 125.2, "LDA": 155.8, "HSE06": 95.1}, "frame": "The wall lies in the xy plane, with the domain A above it and B below, and a step moves it upwards, so that B grows. From the non-polar parent, A's cations are shifted against its anions towards +x, and B's towards −x, and at a 90° wall both towards +z as well. A row is a line of atoms along x.", "in_r²SCAN+rVV10": {"single_domain": {"lattice_Å": {"a": 4.211, "c": 6.956}, "change_of_polarisation_as_the_wall_passes_by_Berry_phases_µC_per_cm2": 53.3}, "expansion_across_the_wall_pm": -9, "offset_of_A's_cation_lattice_from_B's_along_x_and_y_pm": [212, 0], "rows_across_the_wall": {"columns": "element, height above the wall (Å), shift along x (Å) from the middle of its three anions in the basal plane and the two along c", "rows": ["Cu -6.1 -0.895", "Cu -4.9 -0.895", "Cu -2.4 -0.893", "Cu -1.2 -0.973", "Cu 1.2 0.973", "Cu 2.4 0.894", "Cu 4.9 0.894", "Cu 6.1 0.896", "Cu 8.5 0.894"]}, "bonds_and_charges": {"about": "An ion's neighbours are the counter-ions within 1.27 times the mean of its three shortest bonds.", "in_a_domain": {"Cu": {"ions_by_number_of_neighbours": {"4": 2}, "shortest_mean_longest_bond_Å": [2.584, 2.589, 2.593], "least_and_most_Bader_charge": [0.37, 0.37]}, "I": {"least_and_most_Bader_charge": [-0.37, -0.37]}}, "within_2.9_Å_of_the_wall": {"Cu": {"ions_by_number_of_neighbours": {"4": 4}, "shortest_mean_longest_bond_Å": [2.575, 2.596, 2.633], "least_and_most_Bader_charge": [0.36, 0.37]}, "I": {"least_and_most_Bader_charge": [-0.37, -0.36]}}, "the_same_at_the_top_of_the_step": {"Cu": {"ions_by_number_of_neighbours": {"3": 1, "4": 2}, "shortest_mean_longest_bond_Å": [2.49, 2.587, 2.659], "least_and_most_Bader_charge": [0.35, 0.38]}, "I": {"least_and_most_Bader_charge": [-0.41, -0.33]}}}, "step": {"wall's_area_in_the_cell_Å2": 29.3, "images'_energies_meV": [0, 13, 127, 211, 76, -44, 78, 211, 126, 13, 0], "share_of_the_step's_dipole_by_formal_charges": [0.0, 0.01, 0.1, 0.26, 0.42, 0.5, 0.58, 0.74, 0.9, 0.99, 1.0], "furthest_move": "Cu, by 1.99 Å", "order": "The cell's 2 moving rows go one after another."}}, "in_r²SCAN": {"lattice_Å": {"a": 4.244, "c": 6.998}, "change_of_polarisation_as_the_wall_passes_by_Berry_phases_µC_per_cm2": 52.3}, "in_PBEsol": {"lattice_Å": {"a": 4.187, "c": 6.9}, "change_of_polarisation_as_the_wall_passes_by_Berry_phases_µC_per_cm2": 53.7}, "beyond_DFT": {"about": "Single points in a shorter cell, of 20 atoms, on the main method's structures and lattice. The RPA is on r²SCAN's orbitals, at 570 eV with a screening cutoff of 400 eV, and its convergence wasn't tested. Our DFT code warned of large_rpa_mesh_correction.", "wall_energy_and_barrier_mJ_per_m2": {"RPA": [71, 103], "r²SCAN": [40, 106]}}, "band_edges": {"about": "On the k-mesh, with the potentials lined up in the middles of the domains.", "r²SCAN+rVV10": {"gap_of_a_single_domain_eV": 1.727, "gap_of_the_cell_with_walls_eV": 1.669, "shifts_of_its_valence_and_conduction_edges_eV": [-0.02, -0.08]}, "HSE06": {"gap_of_a_single_domain_eV": 2.636, "gap_of_the_cell_with_walls_eV": 2.561, "shifts_of_its_valence_and_conduction_edges_eV": [-0.01, -0.09]}}, "structure_in_r²SCAN+rVV10": {"about": "The atoms within 5.5 Å of the plane where the domains were joined, in Å.", "cell": [[6.956, 0.0, 0.0], [0.0, 4.211, 0.0], [0.0, 2.102, 32.641]], "atoms": ["Cu 2.432 0.002 -4.798", "I -0.152 0.002 -4.841", "Cu -1.043 0.001 -2.410", "I 3.332 0.001 -2.369", "Cu 2.421 2.107 -1.109", "I -0.151 2.106 -1.219", "Cu 1.084 2.105 1.106", "I 3.657 2.105 1.215", "Cu 4.548 4.210 2.406", "I 0.174 4.210 2.367", "Cu 1.072 4.209 4.798", "I 3.656 4.209 4.837"]}, "notes_on_the_results": {"doubts": ["The values are those of the plain join, though the search found a lower structure in at least one functional.", "In r²SCAN+rVV10: The band passes a form that lies at least 44 meV below both its ends (17% of its height), which the values leave out.", "In PBEsol: The band passes a form that lies at least 46 meV below both its ends (17% of its height), which the values leave out.", "A barrier is its band's top over that join, and the images can step over a well. "]}, "run_times": ["r²SCAN+rVV10 relaxation of the unit cell in our DFT code, with starts or steps proposed by the learned potential PET-MAD, and its Berry phases (4 atoms): 41 s on 8 vCPUs (AMD EPYC).", "r²SCAN+rVV10 relaxations and elastic bands of a clean wall in our DFT code, with starts or steps proposed by the learned potential PET-MAD, 4 runs (20 to 36 atoms): 206 to 2,920 s each on 16 vCPUs (AMD EPYC, Intel Xeon).", "r²SCAN+rVV10 single points in our DFT code, with a search for lower electronic states (36 atoms): 134 s on 16 vCPUs (Intel Xeon 6975P-C).", "LDA relaxation of the unit cell in our DFT code, with starts or steps proposed by the learned potential PET-MAD, and its Berry phases (4 atoms): 45 s on 8 vCPUs (AMD EPYC).", "LDA single points in our DFT code, with a search for lower electronic states (36 atoms): 40 s on 16 vCPUs (Intel Xeon 6975P-C).", "HSE06 relaxation of the unit cell in our DFT code, with starts or steps proposed by the learned potential PET-MAD (4 atoms): 43 s on 8 vCPUs (AMD EPYC).", "HSE06 single points in our DFT code, with a search for lower electronic states (36 atoms): 28 s on one H100.", "r²SCAN relaxation of the unit cell in our DFT code, with starts or steps proposed by the learned potential PET-MAD, and its Berry phases (4 atoms): 56 s on 8 vCPUs (AMD EPYC).", "r²SCAN relaxations and elastic bands of a clean wall in our DFT code, with starts or steps proposed by the learned potential PET-MAD, 2 runs (36 atoms): 435 to 452 s each on 16 vCPUs (AMD EPYC).", "r²SCAN single points in our DFT code, with a search for lower electronic states (36 atoms): 143 s on 16 vCPUs (Intel Xeon 6975P-C).", "PBEsol relaxation of the unit cell in our DFT code, with starts or steps proposed by the learned potential PET-MAD, and its Berry phases (4 atoms): 56 s on 8 vCPUs (AMD EPYC).", "PBEsol relaxations and elastic bands of a clean wall in our DFT code, with starts or steps proposed by the learned potential PET-MAD, 2 runs (36 atoms): 565 to 1,401 s each on 16 vCPUs (AMD EPYC, Intel Xeon).", "PBEsol single points in our DFT code, with a search for lower electronic states (36 atoms): 54 s on 16 vCPUs (Intel Xeon 6975P-C).", "single point with r²SCAN, then the RPA, in our DFT code, 2 runs (20 atoms): 1,093 to 2,021 s each on 60 vCPUs (Intel Xeon).", "single point with r²SCAN, then the RPA, in our DFT code (20 atoms): 54 s on one H100."]}